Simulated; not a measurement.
{"formula": "SrTi4O8", "space_group": "P-1", "property": "surface energy and band edges", "of": {"face": "(0 0 1)", "termination": "half a plane of Sr, with 3 O at 1.91 Å beneath it as cut"}, "method": {"name": "r²SCAN+U (U = 1.4 eV on Ti) on a slab", "program": "dft", "known_error": "Magnets with a gap are untested, and on ten faces of other crystals ionisation energies were on average 0.8 eV too low in r²SCAN and 0.4 eV off in HSE06, and up to 1.7 and 1.1 too low. No slab in those tests had a U."}, "notes": ["The slab was started in the crystal's magnetic order, and no other was tried at the face.", "The band edges are the crystal's own, and leave out the face's states in the gap.", "The moments are sizes, for each element's outermost atoms, however deep those lie. Each is within a sphere whose radius is about 0.4 of its atom's shortest bond, so a change in that bond at the face changes the value by that alone.", "The cut leaves half of one plane on each side, and a face that ends in a whole plane can have very different values.", "The cut breaks 9.5 Sr–O (2.54 to 2.55 Å) bonds per nm², for the two new faces together.", "The slab is bare and stoichiometric. A learned potential (PET-OMat) chose its cut and starting positions, from which r²SCAN+U relaxed it, with its middle held. A reconstruction may have been missed.", "The remaining notes are on the crystal's structure and ground state.", "r²SCAN+U can choose the wrong magnetic order, or give one to a crystal that really has none.", "A U can give moments to a compound with one d electron that really has none, as it does the metal SrVO₃, and VO₂, whose ions really pair.", "With a U, an order of the d orbitals can distort a crystal far more than it really does."], "caution": "Some of these results are doubtful; see the notes after them.", "structure": {"cell": {"a": 6.006, "b": 6.022, "c": 6.625, "alpha": 63.21, "beta": 78.73, "gamma": 60.62}, "sites": [["Sr", "1a", 0, 0, 0], ["Ti", "2i", 0.0101, 0.7191, 0.553], ["Ti", "2i", 0.4984, 0.2485, 0.5053], ["O", "2i", 0.155, 0.3245, 0.6807], ["O", "2i", 0.1575, 0.8432, 0.6777], ["O", "2i", 0.3058, 0.6842, 0.342], ["O", "2i", 0.319, 0.1868, 0.328]], "relaxed_in": "r²SCAN+U (U = 1.4 eV on Ti)", "starting_structure": "a calculated one from the Alexandria database", "slab": {"atoms": 78, "thickness_A": 17.7, "surface_cell": {"a": 6.01, "b": 10.5, "gamma": 90.5}}}, "values": {"surface_energy_J_per_m2": 0.7, "ionisation_energy_eV": 1.42, "electron_affinity_eV": 0.57, "gap_at_face_eV": 0.68, "empty_surface_states_below_conduction_bottom_eV": 0.17, "tensile_surface_stress_averaged_over_directions_N_per_m": -0.4, "outer_atoms_move_out_from_slab_middle_A": {"Sr": -0.35}, "moment_within_spheres_of_topmost_atoms_μB": {"Ti": 0.01}, "their_moment_within_spheres_in_the_crystal_μB": {"Ti": 0.03}}, "ground_state": {"method": "r²SCAN+U", "program": "dft", "energy_above_hull_meV_per_atom": 78, "magnetic_order": "antiferromagnetic"}, "notes_on_the_results": {"notes": ["Those differ slightly, which adds to the error of any difference between the runs, and can by itself fail a check.", "The ionisation energy lies outside the usual range, so it may be wrong.", "The lowest of the face's empty states lies only 0.74 eV under the vacuum level, and so may reach well outside the face.", "A calculation of the band edges in HSE06 failed.", "In the slab's middle, the orbitals that have a U started from the crystal's own filling. Near its faces they went on from a thinner slab's, which had started from that too. The free atoms were slightly shaken. Some or all of the outer Ti ions ended in another filling than the crystal's. The outer ions' other fillings weren't searched, and one may lie lower.", "The remaining notes are on the crystal's structure and ground state.", "The crystal's relaxation began in space group C2/m with 13 atoms in the primitive cell, and didn't keep that symmetry.", "Against the structure on which the magnetic orders were first compared, the lowest one's relaxation shifts atoms by up to 0.07 Å."]}, "run_times": {"this_property": ["The learned potential PET-OMat, first guess at the structure, which DFT may not use (26 atoms): 11 s on 4 vCPUs (AMD EPYC).", "The learned potential PET-OMat, screening and relaxations of candidate slabs, 4 runs: from 65 s (at most 96 atoms, 1 face) to 3.2 min (at most 200 atoms, 7 faces) on 16 vCPUs, summing to 8.4 min.", "r²SCAN+U single point, with its SCF unconverged (78 atoms, 15 k-points, spin-polarised, cell with vacuum): 60 min on 16 vCPUs (AMD EPYC).", "r²SCAN+U single point, 2 runs (15 k-points, spin-polarised, cell with vacuum): 23 min (104 atoms) and 1.7 h (78 atoms) on 32 vCPUs (AMD EPYC).", "r²SCAN+U single point, 16 runs (spin-polarised): from 37 s (26 atoms, 90 k-points) to 55 min (78 atoms, 54 k-points, cell with vacuum) on 16 vCPUs (AMD EPYC), summing to 1.9 h.", "r²SCAN+U relaxation in a fixed cell, 10 runs (spin-polarised): from 1.8 min (26 atoms, 90 k-points, 7 steps) to 25 min (78 atoms, 12 k-points, cell with vacuum, 17 steps) on 16 vCPUs (AMD EPYC), summing to 1.7 h.", "r²SCAN+U single point with band energies, 4 runs (spin-polarised): from 20 s (13 atoms, 5×5×5 k-mesh, bands at 1 k-point) to 13 min (130 atoms, 15 k-points, bands at 17 k-points, cell with vacuum) on 16 vCPUs (AMD EPYC), summing to 25 min.", "r²SCAN+U single point with band energies (13 atoms, 48 k-points, bands at 1 k-point, spin-polarised): 19 s on 4 vCPUs (Intel Xeon).", "HSE06 single point with band energies (13 atoms, 48 k-points, bands at 3 k-points, spin-polarised): 56 s on 16 vCPUs (AMD EPYC).", "HSE06 single point, with its SCF unconverged (52 atoms, 6 k-points, spin-polarised, cell with vacuum): 23 min on 16 vCPUs (Intel Xeon).", "HSE06 single point, with its SCF unconverged, 3 runs (78 atoms, 6 k-points, spin-polarised, cell with vacuum): 11 to 25 min each on 32 vCPUs (AMD EPYC), summing to 51 min.", "HSE06 single point, unfinished (52 atoms, 6 k-points, spin-polarised, cell with vacuum): 10 h on 16 vCPUs (Intel Xeon).", "HSE06 single point (78 atoms, 6 k-points, spin-polarised, cell with vacuum): 2.7 h on 32 vCPUs (Intel Xeon).", "Together these used 427 vCPU-hours.", "These runs were for 5 cuts of its faces together."]}}